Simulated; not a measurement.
{"formula": "LaCuPCl", "space_group": "R-3m", "property": "Bader charges", "method": {"name": "r²SCAN+rVV10, with Bader's analysis of the density", "program": "our DFT code", "known_error": "In our tests on over 100 crystals, our DFT code's and VASP's mean charges of an element differed by 0.01 e in the median, and by about 0.3 e at most, in perchlorates, where our DFT code's match a calculation with all the electrons."}, "notes": ["A Bader charge is not an oxidation state: in a salt it's usually smaller, and in an alloy it also counts how the atoms share the space.", "Our own script averages the atoms' charges, and gives any maximum of the density on a bond between two like atoms of a non-metal or metalloid to those atoms.", "The remaining notes are on the crystal's structure and ground state.", "r²SCAN+rVV10 puts Cu's and Ag's filled d levels too high, so such a compound's gap is typically 0.6 to 1.1 eV too narrow, and can close."], "structure": {"cell": {"a": 4.088, "c": 37.631}, "sites": [["La", "6c", 0, 0, 0.0831], ["Cu", "6c", 0, 0, 0.31], ["P", "6c", 0, 0, 0.3729], ["Cl", "6c", 0, 0, 0.2039]], "relaxed_in": "r²SCAN+rVV10", "starting_structure": "a calculated one from the Alexandria database"}, "values": {"mean_charges_e": {"La": 1.74, "Cu": 0.24, "P": -1.23, "Cl": -0.76}, "mean_basin_volumes_Å3": {"La": 21.1, "Cu": 14.1, "P": 22.8, "Cl": 32.3}}, "ground_state": {"method": "r²SCAN+rVV10", "program": "our DFT code", "energy_above_hull_meV_per_atom": 55, "magnetic_order": "none"}, "run_times": {"this_property": ["Our DFT code, r²SCAN+rVV10 single point with Bader charges (8 atoms, 256 k-points): 39 s on 4 vCPUs (Intel Xeon)."]}}